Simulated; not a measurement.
{"formula": "Mg14CdZnO16", "space_group": "P4/mmm", "property": "large polarons", "method": {"name": "r²SCAN, by Fröhlich's model and Feynman's solution of it, from the band masses, the Born charges and the vibrations at Γ", "program": "dft", "known_error": "In our tests on six simple semiconductors and halides, the electrons' coupling lay within 20% of the value that follows from measurements in five (listed by Devreese, arXiv:cond-mat/0004497) and was half of it in CuCl (whose measured phonon we took from memory), and holes, edges of d or f bands and compounds of Pb, Bi or Po weren't tested."}, "notes": ["Masses are in electron masses, at the polar phonons' energy from each band edge, and α is the Fröhlich coupling. The model leaves out short-range forces, which can trap a carrier whatever its α.", "The remaining notes are on the crystal's structure and ground state.", "The gap in r²SCAN is typically 20 to 30% too narrow, by our tests."], "values": {"electron_frohlich_coupling": 1.74, "electron_polaron_binding_meV": 145, "electron_polaron_mass_m_e": 0.5, "hole_frohlich_coupling": 4.05, "hole_polaron_binding_meV": 349, "hole_polaron_mass_m_e": null, "mean_longitudinal_polar_phonon_meV": 81}, "structure": {"cell": {"a": 8.503, "c": 4.259}, "sites": [["Mg", "2e", 0, 0.5, 0.5], ["Mg", "4k", 0.2526, 0.2526, 0.5], ["Mg", "4l", 0.2554, 0, 0], ["Mg", "4n", 0.2507, 0.5, 0], ["Cd", "1b", 0, 0, 0.5], ["Zn", "1d", 0.5, 0.5, 0.5], ["O", "1a", 0, 0, 0], ["O", "1c", 0.5, 0.5, 0], ["O", "2f", 0, 0.5, 0], ["O", "4j", 0.2499, 0.2499, 0], ["O", "4m", 0.265, 0, 0.5], ["O", "4o", 0.2495, 0.5, 0.5]], "relaxed_in": "r²SCAN", "starting_structure": "a calculated one from the Materials Project"}, "ground_state": {"method": "r²SCAN", "program": "dft", "energy_above_hull_meV_per_atom": 37, "magnetic_order": "none"}, "notes_on_the_results": {"notes": ["ε∞ is 3.23 and ε₀ is 11.7, and 1/ε∞ − 1/ε₀, as a mean over directions, is 0.224. The longitudinal polar modes that screen most lie between 68 and 88 meV.", "Electrons: the conductivity mass is 0.36, and α uses ⟨√m⟩² = 0.36. Summed over the polar modes, α is 1.74, and with a mean phonon of 81 meV the length √(ħ/2mω) is 11.5 Å. The polaron is bound by 145 meV, and its mass is 0.50.", "Holes: the conductivity mass is 1.5, and α uses ⟨√m⟩² = 1.9. Summed over the polar modes, α is 4.05, and with a mean phonon of 81 meV the length √(ħ/2mω) is 4.9 Å. The polaron is bound by 349 meV, and its mass is 6.0. With the band's anisotropy, the coupling adds to the polaron's mass, to first order, as α = 5.94 would in a round band. By direction and band, the masses run from about 0.53 to 7.1 or more, so one mass stands for them only roughly. The polaron's mass counts as no value, since at so strong a coupling it rises steeply with any error in α, and the carrier may trap itself.", "Each band within 0.12 eV of an edge is calculated out to 0.4 Å⁻¹ from it, and interpolated smoothly between the calculated directions. The conductivity mass is from the carriers' mean squared speed in those bands, by Boltzmann's weights. Their kT is set to two fifths of the phonons' energy, so that a parabolic band's current would be carried at that energy.", "For the coupling and the range of masses, a band is taken as a parabola in each direction, which understates α and the polaron's mass where it flattens further out. Where it doesn't reach the phonons' energy, the parabola is fitted where it comes nearest to that, and is rough. In the coupling, a split-off band counts by its Boltzmann factor at 300 K, or is left out if it's over 0.04 eV away and flat in some direction. A polaron's mass is the conductivity mass times the factor that Feynman's whole solution gives for the ellipsoid that best fits its band."]}, "run_times": {"this_property": ["r²SCAN DFPT Γ-point phonons, permittivity and Born charges with their ground state (32 atoms, 32 k-points, further k-points of its own for the field's response): 44 s on 16 vCPUs (AMD EPYC).", "r²SCAN single point with band energies, 2 runs (32 atoms, 32 k-points, bands at 49 k-points): 7 to 15 s each on 16 vCPUs.", "Together these used 18 vCPU-minutes."]}}